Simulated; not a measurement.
{"formula": "LaMg2PtSi", "space_group": "I4mm", "property": "relaxed structure and formation energy", "method": {"name": "r²SCAN", "program": "dft", "known_error": "On alloys and other crystals with few anions or none in our tests, it missed measured formation enthalpies by 0.05 eV per atom and volumes by 1.5% on average. Its competing phases and elements may have used any of our builds. Put on one zero, their energies agreed within 0.13 meV per atom in nine of ten, but about one magnetic run in fifty ended in another state."}, "notes": ["A learned potential took the relaxation's first steps, and DFT finished it. No distortion of lower symmetry was looked for, except any that an order of spins or orbitals brings, so the crystal may be unstable against one.", "The values with spin–orbit coupling rest on a further run, with no atom moved. All the others leave it out.", "The hull is built from a list of measured and predicted phases of these elements, in the same method. Most of those were relaxed by a learned potential and then loosely by DFT, which in a few left the potential's cell as it was.", "In our tests the cohesive energies of 22 transition metals missed by 0.4 eV per atom on average, and a compound carries its elements' errors in proportion.", "The states at the Fermi level are averaged over about 0.1 eV.", "The formation energy is relative to double hcp La, hcp Mg, fcc Pt and diamond Si.", "Our list of phases has no other structure of this formula, so none was compared."], "values": {"formation_energy_eV_per_atom": -0.796, "energy_above_hull_meV_per_atom": 21, "cohesive_energy_eV_per_atom": 4.34, "band_gap_eV": 0.0, "states_at_fermi_level_per_eV_per_atom": 0.36, "unenhanced_sommerfeld_coefficient_mJ_per_K2_per_mol_of_atoms": 0.85, "density_g_per_cm3": 6.33, "volume_Å3_per_atom": 21.55, "magnetic_order": "none", "formation_energy_with_spin_orbit_eV_per_atom": -0.787, "band_gap_with_spin_orbit_eV": 0.0, "states_at_fermi_level_with_spin_orbit_per_eV_per_atom": 0.36, "dimensions_of_bonding": 3, "is_polar": true, "nearest_neighbours_Å": {"Pt–Si": 2.42, "Mg–Pt": 2.7, "La–Si": 3.22}, "neighbours": {"La": "4 Si at 3.22 Å, 4 Pt at 3.34 Å and 8 Mg (4 at 3.55 and 4 at 3.69 Å)", "Mg": "2 Pt at 2.70 Å, 2 Si at 2.78 Å, 4 Mg at 3.04 Å and 4 La (2 at 3.55 and 2 at 3.69 Å) [distorted cuboctahedron]", "Pt": "1 Si at 2.42 Å, 4 Mg at 2.70 Å and 4 La at 3.34 Å", "Si": "1 Pt at 2.42 Å, 4 Mg at 2.78 Å and 4 La at 3.22 Å"}, "lowest_mixture_of_other_formulas": [{"formula": "Mg3Pt", "space_group": "P6_3cm", "share_of_atoms": 0.431, "formation_energy_eV_per_atom": -0.62, "structure_is_from": "the Materials Project"}, {"formula": "La2PtSi3", "space_group": "P6/mmm", "share_of_atoms": 0.277, "formation_energy_eV_per_atom": -1.102, "structure_is_from": "our own calculations"}, {"formula": "La2MgSi2", "space_group": "P4/mbm", "share_of_atoms": 0.154, "formation_energy_eV_per_atom": -0.724, "structure_is_from": "the Materials Project"}, {"formula": "LaMgPt", "space_group": "P-62m", "share_of_atoms": 0.139, "formation_energy_eV_per_atom": -0.959, "structure_is_by_analogy": true}], "energy_above_that_mixture_meV_per_atom": 21}, "structure": {"cell": {"a": 4.305, "c": 11.627}, "sites": [["La", "2a", 0, 0, 0], ["Mg", "4b", 0, 0.5, 0.2426], ["Pt", "2a", 0, 0, 0.3825], ["Si", "2a", 0, 0, 0.5906]], "relaxed_in": "r²SCAN", "before_relaxation": {"source": "a calculated one from the Open Quantum Materials Database", "space_group": "I4mm", "cell": {"a": 4.297, "c": 11.711}, "sites": [["La", "2a", 0, 0, 0], ["Mg", "4b", 0, 0.5, 0.2421], ["Pt", "2a", 0, 0, 0.3837], ["Si", "2a", 0, 0, 0.5914]]}}, "notes_on_the_results": {"notes": ["No lower state came from starting with parallel or opposed spins."]}, "run_times": {"relaxation_and_ground_state": ["The learned potential PET-MAD, first guess at the structure, which DFT may not use (5 atoms): 14 s on 4 vCPUs (Intel Xeon).", "r²SCAN single point, 8 runs: from 6 s (5 atoms, 288 k-points, light settings) to 21 s (10 atoms, 144 k-points, spin-polarised, light settings) on 4 vCPUs (AMD EPYC), summing to 88 s.", "r²SCAN single point (10 atoms, 144 k-points, spin-polarised, light settings): 16 s on 16 vCPUs (AMD EPYC).", "r²SCAN relaxation, 2 runs (5 atoms, 5 steps): 13 s (400 k-points) and 20 s (864 k-points) on 4 vCPUs (AMD EPYC).", "r²SCAN single point with band energies (5 atoms, 400 k-points, bands at 184 k-points): 17 s on 4 vCPUs (AMD EPYC).", "r²SCAN single point with density of states (5 atoms, 243 k-points, 1,944-point k-mesh for the density of states): 12 s on 4 vCPUs (AMD EPYC).", "r²SCAN+SOC single point with density of states (5 atoms, 243 k-points, 1,944-point k-mesh for the density of states): 13 s on 16 vCPUs (AMD EPYC).", "Together these used 19 vCPU-minutes."]}}